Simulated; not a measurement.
{"formula": "MgBeS2", "space_group": "Cm", "property": "electronic permittivity and Born charges", "method": {"name": "HSE06 perturbation theory, with the ions held, on the structure from r²SCAN", "program": "dft", "known_error": "In our tests of HSE06 on 19 crystals without moments, the electronic permittivity was typically 2% from the measured one, and at worst 35% too low."}, "notes": ["The indices and the reflectance, at normal incidence, hold well below the gap and above the vibrations, and the polarisability is by Clausius and Mossotti's relation. A single permittivity is a mean over directions, and the single index and the reflectance follow from the mean electronic permittivity. The principal indices are listed lowest first, and the birefringence is their spread.", "Tensors have x along a and y in the plane of a and b, and a Born tensor is that of the atom at its site's listed position, with a row for each direction of the field. An element's sites are numbered in the structure's order.", "The structure's stability wasn't tested in HSE06.", "The remaining notes are on the crystal's structure and ground state.", "The gap in r²SCAN is typically 20 to 30% too narrow, by our tests."], "caution": "Some of these results are doubtful; see the notes after them.", "structure": {"cell": {"a": 12.232, "b": 3.672, "c": 6.567, "beta": 99.01}, "sites": [["Mg", "2a", 0, 0, 0], ["Mg", "2a", 0.2405, 0, 0.7218], ["Be", "2a", 0.4886, 0, 0.478], ["Be", "2a", 0.7478, 0, 0.2447], ["S", "2a", 0.2009, 0, 0.0758], ["S", "2a", 0.4408, 0, 0.772], ["S", "2a", 0.6644, 0, 0.5063], ["S", "2a", 0.9237, 0, 0.3229]], "relaxed_in": "r²SCAN", "starting_structure": "a calculated one from the Alexandria database"}, "values": {"electronic_permittivity": 4.33, "refractive_index": 2.08, "principal_refractive_indices": [2.074, 2.081, 2.085], "birefringence": 0.011, "reflectance_below_the_gap": 0.123, "electronic_polarisability_Å3_per_formula_unit": 9.14, "electronic_permittivity_tensor": [[4.31, 0, -0.01], [0, 4.35, 0], [-0.01, 0, 4.32]], "born_charges_e": [{"site": "Mg1", "mean": 1.94, "tensor": [[1.9, 0, 0], [0, 1.81, 0], [0.09, 0, 2.12]]}, {"site": "Mg2", "mean": 1.95, "tensor": [[1.96, 0, 0.1], [0, 1.79, 0], [0.03, 0, 2.12]]}, {"site": "Be1", "mean": 1.77, "tensor": [[1.79, 0, -0.02], [0, 1.9, 0], [-0.12, 0, 1.63]]}, {"site": "Be2", "mean": 1.76, "tensor": [[1.78, 0, -0.13], [0, 1.95, 0], [-0.07, 0, 1.54]]}, {"site": "S1", "mean": -1.89, "tensor": [[-1.61, 0, -0.04], [0, -2.21, 0], [-0.1, 0, -1.85]]}, {"site": "S2", "mean": -1.89, "tensor": [[-1.8, 0, 0.09], [0, -1.66, 0], [0.12, 0, -2.19]]}, {"site": "S3", "mean": -1.83, "tensor": [[-2.15, 0, 0.11], [0, -1.55, 0], [0.17, 0, -1.8]]}, {"site": "S4", "mean": -1.82, "tensor": [[-1.86, 0, -0.1], [0, -2.03, 0], [-0.11, 0, -1.56]]}]}, "ground_state": {"method": "r²SCAN", "program": "dft", "energy_above_hull_meV_per_atom": 82, "magnetic_order": "none"}, "notes_on_the_results": {"notes": ["Those differ slightly, which adds to the error of any difference between the runs, and can by itself fail a check.", "The field's first k-mesh was too coarse, so HSE06's response is from a finer one."]}, "run_times": {"this_property": ["HSE06 single point (8 atoms, 16 k-points): 8 s on 16 vCPUs (AMD EPYC).", "HSE06 DFPT permittivity and Born charges with their ground state (8 atoms, 16 k-points): 2.8 min on 16 vCPUs (AMD EPYC).", "HSE06 DFPT permittivity and Born charges with their ground state (8 atoms, 80 k-points, further k-points of its own for the field's response): 69 s on 16 vCPUs (AMD EPYC).", "Together these used 66 vCPU-minutes."]}}